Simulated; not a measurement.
{"fragment": "SiBr", "formula": "SiBr", "face": "ScSi(010)", "about": "Part of a network of reactions for the thermal atomic layer deposition of ScSi on itself. The slab was cut from the crystal at rev-vdW-DF2's lattice (a = 3.975, b = 9.870, c = 3.658 Å), and is 7.6 Å thick, with its lowest 50% of atoms held and Sc and Si outermost. In rev-vdW-DF2 it had the lowest surface energy of 26 endings of 9 low-index faces that aren't polar, each in its smallest cell, at chemical potentials midway between those of the film's equilibria with its two neighbouring solids. In rev-vdW-DF2's tests of this slab with Cl, CO and an adatom, a finer k-mesh than the energies' moved an energy of adsorption by up to 0.01 eV (0.6%), a wider cell (where the site was the same) by 0.007 eV (0.3%), and more held layers by 0.02 eV (1.1%), where the percentages are of those energies' mean size. Its low work function can bring the program's warning of density in the vacuum, but 7.5 Å more vacuum moved the energies of HN(CH₃)₂, CH₃ and Br by at most 0.001 eV (0.1% of their binding).", "method": "Plane-wave PAW DFT. rev-vdW-DF2 made the structures and vibrations, from starts that learned potentials proposed, and r²SCAN+rVV10, optB88-vdW and RPBE are single points on those structures. optB88-vdW is close kin to rev-vdW-DF2, so their agreement shows little, and RPBE has no dispersion, so it binds large fragments too weakly. A star marks what is adsorbed. Each fragment is alone in its cell on a clean face, where a film that grows is crowded and rough. Energies are electronic, with no zero-point energy unless they say so. The slab is Sc32Si32, with its lowest 32 atoms held, in a cell of 1.16 nm² by 22.5 Å, with a dipole correction. Its k-mesh is 2×2 shifted for structures and 3×3 for energies, which are extrapolated from a Gaussian smearing of 0.2 eV. Each energy had a search for lower electronic states. rev-vdW-DF2's also tested for a magnet, and the other methods have spin only where it found one. Free molecules and solids were relaxed in rev-vdW-DF2 too, in cells and meshes of their own, and each method has one cutoff for them and the slab. Atoms count as bonded within 1.22 times the sum of their covalent radii plus 0.1 Å, and hollows of different stacking aren't told apart. Wavenumbers are with the slab held still, so by the reduced mass the stretch of a bond to one of its atoms is too low, by up to about half where that atom is much the lighter.", "search": "The learned potential PET-MAD relaxed 40 starts, which were made by docking it at random sites. Another learned potential relaxed 48 more starts. DFT relaxed 3 of the proposed structures.", "known_errors": ["Against 9 binding energies of H, O and small molecules on Ru, Rh and Ir, derived from measurements, the mean absolute error was 0.33 eV (29% of the mean size) in rev-vdW-DF2, 0.49 (43%) in r²SCAN+rVV10, 0.33 (29%) in optB88-vdW and 0.29 (25%) in RPBE. In rev-vdW-DF2, all of them were too strong. RPBE's error is mostly that of NH₃ and two alkanes, which it binds too weakly or not at all. In rev-vdW-DF2, 7 differences between them of over 0.2 eV (0.61 on average) were 25% off, and 100% had the right sign. So rev-vdW-DF2 missed our pass mark (0.2 eV and 25%, with differences under 50% off and 85% right in sign). Trends between faces are barely tested. No measured case had a halogen, a precursor or a large ligand, or was on Mo or a compound.", "A random 75 early fragments were searched again, about three times as hard and from another seed. In rev-vdW-DF2 that found a state over 0.1 eV lower (3% of a mean formation energy) in 6 of them, by at most 0.8 eV. The larger ones among them had had about 50 to 65 starts on PET-MAD, where later ones have 112."], "first_starts_that_became_something_else_on_PET-MAD": {"Br* + Si*": 40}, "formation_energy_eV": {"reaction": "SiH4(g) + HBr(g) → SiBr* + 2.5 H2(g)", "rev-vdW-DF2": -2.24, "r²SCAN+rVV10": -2.22, "optB88-vdW": -2.28, "RPBE": -1.64, "range": "0.64 eV, 31% of their mean size (0.06 eV without RPBE)", "signs": "agree"}, "in_rev-vdW-DF2": {"bonded": "Si to 2 Sc and 1 Si; Br to 2 Sc", "bonds_to_the_slab_Å": {"Si1–Si(s)": [2.32], "Si1–Sc(s)": [2.72, 2.72], "Br2–Sc(s)": [2.82, 2.82]}, "own_bonds_Å": {"Si1–Br2": 2.9}, "bader_charge_e": -1.18, "bader_charges_e": {"Si1": -0.5, "Br2": -0.68}, "work_function_eV": {"clean": 2.93, "with_it": 3.69}, "d_band_centre_of_the_bonded_atoms_when_clean_eV": 1.38, "largest_move_of_a_slab_atom_Å": 0.24, "wavenumbers_cm-1": "50 56 117 165 197 297", "structure_Å": "Si1 0.00 0.00 1.58; Br2 2.05 -1.89 2.38; Si(s) 0.45 -0.41 -0.65; Sc(s) -2.22 -0.43 0.08; Sc(s) 0.24 2.25 0.08; Sc(s) 3.05 -0.46 0.16; Sc(s) 0.71 -3.00 0.16"}, "doubts": ["Some of these results are doubtful; see the notes after them."], "notes_on_the_results": {"doubts": ["In DFT 1 of its 3 starts didn't stay whole, and the lowest of those became Br* + Si*, so this minimum may be a high and short-lived one, whose energy is no guide to how strongly the face binds it."]}, "run_times": ["a search for a fragment's poses with the learned potential PET-MAD (66 atoms): 131 s on 16 vCPUs (AMD EPYC).", "relaxations with a learned potential, and not DFT (66 atoms): 8 s on one shared H100.", "rev-vdW-DF2 relaxation of a slab, 4 runs (64 to 66 atoms): 32 to 96 s each on 16 vCPUs (AMD EPYC, Intel Xeon).", "rev-vdW-DF2 single point on a slab, with a search for lower electronic states, 3 runs (64 to 66 atoms): 38 to 242 s each on 16 vCPUs (AMD EPYC, Intel Xeon).", "r²SCAN+rVV10 single point on a slab, with a search for lower electronic states, 2 runs (64 to 66 atoms): 94 to 267 s each on 16 vCPUs (AMD EPYC, Intel Xeon).", "optB88-vdW single point on a slab, with a search for lower electronic states, 2 runs (64 to 66 atoms): 47 to 60 s each on 16 vCPUs (AMD EPYC).", "RPBE single point on a slab, with a search for lower electronic states, 2 runs (64 to 66 atoms): 22 to 60 s each on 16 vCPUs (AMD EPYC, Intel Xeon).", "rev-vdW-DF2 force constants of an adsorbate by finite differences in the DFT code (66 atoms): 191 s on 16 vCPUs (AMD EPYC)."]}